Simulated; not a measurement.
{"material": "amorphous SiO₂/largely crystalline HfO₂ with an oxide layer of 75% Sr and 25% In", "family": "dipole layers between amorphous silica and largely crystalline hafnia", "design": {"dopant": "Sr", "codopant": "In", "share": 25}, "added_cations_1e14_per_cm2": {"In": 1.81, "Sr": 5.44}, "method": "Learned potentials made this structure. NEP89 quenched the two films, and PET-MAD relaxed them, and then, with every mass set to 25 u, melted the middle of the stack at 5000 K, held it at 3200 K for 4.5 ps, cooled it to 1400 K in 9 ps and then to 100 K, and relaxed it. r²SCAN at 500 eV (PAW, Γ point, dipole correction) then relaxed it for up to 12 steps, towards 0.12 eV/Å. Atoms tagged 0 stayed where the potentials put them, and those tagged 2 moved as one body. The undoped stacks' and crystalline oxides' values were calculated beforehand in the DFT code, with the same PAW files. A threshold shift is the vacuum step of a blank, which is the same stack with a layer of HfO₂, less this stack's.", "check_against_measurements": "This method missed its check: for six elements, differences between mean shifts were 0.32 V off, where 0.25 was allowed and predicting no change gives 0.44. That supports a large change's direction, and not its size. The other quantities are unchecked. No measured shift was compared for In. Measured with Sr alone, in other stacks: the most negative of five caps of unknown dose (Kirsch et al., Applied Physics Letters, 2008), whose shifts were 0.25 to 0.6 V in size (Sivasubramani et al., VLSI Symposium 2007).", "limits": "There is no silicon channel, gate metal or fixed charge, and the layer was put at the interface by hand. The potentials have no explicit long-range electrostatics. PET-MAD's energies favour large dipoles more than r²SCAN's do, so it probably exaggerates differences between layers. The slab's free faces can set its gap. The melt's height is fixed by an assumed volume for each oxide, which the added thickness mostly repeats.", "note": "This is one small glass. Its step scatters from glass to glass by 0.6 to 1.2 V, depending on the layer, so only the mean of many is a prediction. A state's shares are as the DFT code divides it among the atoms, and another division would give other shares.", "zero_of_the_shifts": "The blank only adds HfO₂ to HfO₂, which should shift nothing, yet its vacuum step lies 0.26 ± 0.05 V from that of the stack with no layer, for an unknown cause. So the zero of these shifts is unsure by about that much, and those from the blank were mostly more negative than the measured ones.", "threshold_shift_of_all_cells_V": {"mean": -1.067, "standard_error": 0.08, "cells": 127, "mean_from_the_stack_with_no_layer": -0.805}, "r2SCAN": {"vacuum_step_hafnia_less_silica_eV": 1.588, "slab_gap_eV": 2.236, "highest_filled_state_shares": {"Si": 0.0, "O": 0.94, "Hf": 0.02, "In": 0.0, "Sr": 0.03}, "lowest_empty_state_shares": {"Si": 0.29, "O": 0.68, "Hf": 0.0, "In": 0.01, "Sr": 0.02}, "threshold_shift_V": -2.855, "largest_force_left_eV_per_angstrom": 0.086, "dopants": {"In": {"effective_coordination_number": 4.39, "oxygen_bond_angstrom": 2.085, "share_of_its_oxygens_on_Si": 0.38, "share_of_its_oxygens_on_Hf": 0.5}, "Sr": {"effective_coordination_number": 5.03, "oxygen_bond_angstrom": 2.499, "share_of_its_oxygens_on_Si": 0.38, "share_of_its_oxygens_on_Hf": 0.59}}, "Si_O_Si_bridges": 45, "oxygens_on_one_Si": 6, "O_O_bonds": 0}, "structure_from_the_learned_potentials": {"cell_angstrom": [10.5, 10.5, 29.0], "elements": "Si O Si O O O O O O Si O O Si O O O Si O O O Si O O O Si O O O O O Si O Si Si Si Si Si Si O O O O O Si Si O O O Si O O Si O Si Si O O Si O Si O O O O Si O O O O O Si O O O O Hf O O O O Hf O O Hf O Hf Hf O O O O O Hf O Hf O Hf O Hf Hf Hf O Hf O Hf O Hf O Hf O O Hf O O Hf O Hf O O O O O O Hf Hf Hf Hf O O O O Hf O O O O O O O O O Hf O O In Sr Sr Sr O O Sr O In O O Sr O O Sr O O", "tags": "11010110011110111000000011111010111100011100100100101001100110111001000112222112122212121111211211121212221122211211221112111221122222221111221211111111111111111", "positions_angstrom": [[10.129, 3.827, 13.262], [8.674, 3.682, 12.454], [9.562, 9.841, 6.41], [0.086, 7.454, 12.106], [8.583, 8.67, 5.802], [2.165, 6.043, 12.041], [1.788, 1.465, 11.984], [3.155, 3.699, 7.966], [9.185, 4.072, 5.706], [3.034, 6.701, 10.861], [2.323, 10.364, 10.1], [8.59, 8.89, 12.858], [7.931, 7.526, 9.507], [2.905, 9.26, 7.698], [2.313, 7.827, 9.947], [5.35, 3.256, 9.595], [3.025, 9.156, 9.298], [1.441, 1.63, 7.401], [7.373, 2.01, 5.885], [2.531, 6.176, 7.415], [7.741, 3.559, 6.336], [5.068, 5.57, 7.695], [2.299, 7.861, 5.475], [6.284, 1.317, 8.156], [1.724, 10.383, 11.63], [1.322, 2.947, 9.711], [8.985, 8.574, 10.21], [3.344, 3.461, 11.386], [7.289, 1.326, 12.623], [8.574, 0.166, 7.427], [5.806, 0.558, 12.593], [7.752, 3.458, 7.992], [5.395, 8.449, 10.92], [6.721, 2.629, 9.002], [4.849, 2.954, 11.134], [7.439, 2.784, 11.951], [7.122, 0.737, 6.9], [2.515, 6.272, 5.798], [0.587, 4.054, 7.421], [2.593, 9.689, 12.785], [4.941, 1.367, 11.426], [3.502, 5.559, 9.818], [2.121, 0.061, 5.497], [1.067, 1.28, 5.832], [1.005, 6.586, 13.113], [4.037, 5.784, 5.321], [10.129, 0.573, 5.498], [0.161, 10.002, 11.582], [3.575, 5.255, 8.25], [0.416, 9.106, 6.922], [6.031, 3.616, 12.062], [7.108, 8.424, 6.501], [10.49, 5.37, 13.627], [5.492, 5.781, 6.135], [1.964, 9.177, 6.372], [6.62, 7.546, 10.484], [4.61, 9.094, 9.653], [1.657, 3.068, 8.137], [7.347, 8.009, 8.061], [1.842, 2.878, 11.286], [8.558, 6.094, 9.408], [6.373, 9.893, 6.342], [4.33, 7.379, 11.603], [0.626, 3.69, 11.948], [9.657, 8.726, 11.686], [0.985, 2.749, 5.123], [1.237, 5.369, 5.25], [7.716, 2.532, 10.32], [6.233, 7.219, 5.869], [6.572, 4.59, 5.809], [0.334, 4.105, 5.82], [5.817, 9.548, 12.016], [0.757, 0.121, 16.389], [2.245, 8.183, 22.056], [0.482, 3.25, 23.872], [3.994, 7.07, 22.343], [5.74, 5.663, 21.858], [4.917, 5.811, 15.799], [6.46, 7.99, 17.402], [7.498, 0.443, 23.808], [5.925, 4.458, 19.892], [3.99, 3.254, 23.87], [0.488, 0.441, 23.814], [3.988, 1.819, 22.345], [7.605, 1.635, 20.226], [0.494, 7.067, 22.35], [9.544, 2.954, 19.204], [7.486, 3.253, 23.868], [7.473, 7.128, 20.26], [9.915, 8.185, 15.882], [5.959, 0.962, 17.228], [6.843, 3.97, 16.399], [9.236, 4.402, 23.445], [10.147, 2.899, 14.53], [5.72, 7.939, 19.29], [2.232, 0.406, 21.86], [8.747, 10.352, 19.926], [4.737, 9.573, 18.501], [8.156, 8.299, 14.701], [2.236, 4.402, 23.445], [2.232, 5.963, 19.606], [5.738, 2.934, 22.05], [9.603, 9.766, 17.055], [3.986, 5.694, 23.811], [0.484, 1.816, 22.343], [4.0, 8.502, 23.872], [9.129, 6.207, 19.644], [1.864, 6.279, 17.744], [5.739, 4.404, 23.439], [7.494, 8.502, 23.869], [5.744, 8.186, 22.048], [5.695, 9.612, 16.481], [0.67, 4.258, 19.571], [9.237, 5.662, 21.864], [2.314, 2.74, 19.666], [0.487, 6.893, 20.241], [9.247, 9.655, 23.441], [9.248, 8.184, 22.056], [5.682, 2.905, 18.842], [9.07, 0.97, 18.259], [2.657, 2.247, 14.983], [0.499, 8.499, 23.877], [7.988, 6.386, 15.06], [6.721, 5.89, 16.587], [5.661, 0.892, 19.282], [7.489, 1.818, 22.339], [5.747, 9.652, 23.44], [6.933, 9.673, 19.714], [3.938, 7.15, 20.139], [5.741, 0.41, 21.858], [7.485, 5.695, 23.817], [7.494, 7.069, 22.344], [3.991, 0.443, 23.813], [2.235, 2.93, 22.06], [9.242, 0.409, 21.853], [2.23, 5.658, 21.862], [2.436, 2.52, 17.778], [3.821, 9.396, 15.685], [3.922, 1.583, 20.22], [8.083, 4.342, 19.772], [0.488, 5.691, 23.822], [2.245, 9.652, 23.445], [9.967, 3.212, 17.271], [9.236, 2.937, 22.051], [1.03, 2.18, 16.264], [9.567, 4.232, 9.816], [7.985, 2.074, 16.051], [1.953, 8.342, 16.635], [5.213, 0.768, 14.045], [9.655, 8.926, 18.853], [4.254, 7.294, 14.164], [0.422, 1.767, 20.18], [3.176, 0.402, 14.407], [8.698, 6.109, 17.791], [7.949, 10.03, 15.947], [10.319, 5.636, 16.211], [3.551, 4.359, 19.789], [1.725, 7.118, 14.414], [4.463, 3.44, 16.563], [5.798, 5.858, 18.589], [6.206, 8.553, 14.764]]}, "structure_after_r2SCAN": {"cell_angstrom": [10.5, 10.5, 29.0], "elements": "Si O Si O O O O O O Si O O Si O O O Si O O O Si O O O Si O O O O O Si O Si Si Si Si Si Si O O O O O Si Si O O O Si O O Si O Si Si O O Si O Si O O O O Si O O O O O Si O O O O Hf O O O O Hf O O Hf O Hf Hf O O O O O Hf O Hf O Hf O Hf Hf Hf O Hf O Hf O Hf O Hf O O Hf O O Hf O Hf O O O O O O Hf Hf Hf Hf O O O O Hf O O O O O O O O O Hf O O In Sr Sr Sr O O Sr O In O O Sr O O Sr O O", "tags": "11010110011110111000000011111010111100011100100100101001100110111001000112222112122212121111211211121212221122211211221112111221122222221111221211111111111111111", "positions_angstrom": [[10.048, 3.795, 13.211], [8.626, 3.737, 12.329], [9.562, 9.841, 6.41], [-0.114, 7.248, 11.948], [8.583, 8.67, 5.802], [2.1, 6.1, 12.089], [1.632, 1.434, 11.925], [3.155, 3.699, 7.966], [9.185, 4.072, 5.706], [2.972, 6.706, 10.878], [2.18, 10.358, 10.027], [8.492, 8.744, 12.894], [7.872, 7.51, 9.517], [2.905, 9.26, 7.698], [2.264, 7.815, 9.931], [5.315, 3.273, 9.553], [2.97, 9.158, 9.308], [1.441, 1.63, 7.401], [7.373, 2.01, 5.885], [2.531, 6.176, 7.415], [7.741, 3.559, 6.336], [5.068, 5.57, 7.695], [2.299, 7.861, 5.475], [6.284, 1.317, 8.156], [1.642, 10.342, 11.589], [1.292, 2.954, 9.694], [8.886, 8.582, 10.216], [3.292, 3.426, 11.374], [7.205, 1.364, 12.64], [8.574, 0.166, 7.427], [5.726, 0.569, 12.562], [7.752, 3.458, 7.992], [5.347, 8.449, 10.928], [6.699, 2.639, 8.996], [4.803, 2.955, 11.093], [7.381, 2.801, 11.932], [7.122, 0.737, 6.9], [2.515, 6.272, 5.798], [0.587, 4.054, 7.421], [2.637, 9.688, 12.646], [4.911, 1.367, 11.352], [3.439, 5.557, 9.819], [2.121, 0.061, 5.497], [1.067, 1.28, 5.832], [0.818, 6.582, 13.101], [4.037, 5.784, 5.321], [10.129, 0.573, 5.498], [0.11, 9.861, 11.652], [3.575, 5.255, 8.25], [0.416, 9.106, 6.922], [5.973, 3.632, 12.014], [7.108, 8.424, 6.501], [10.409, 5.306, 13.674], [5.492, 5.781, 6.135], [1.964, 9.177, 6.372], [6.538, 7.518, 10.448], [4.546, 9.122, 9.68], [1.657, 3.068, 8.137], [7.347, 8.009, 8.061], [1.783, 2.859, 11.28], [8.494, 6.081, 9.358], [6.373, 9.893, 6.342], [4.284, 7.371, 11.582], [0.601, 3.728, 11.924], [9.547, 8.629, 11.708], [0.985, 2.749, 5.123], [1.237, 5.369, 5.25], [7.672, 2.512, 10.306], [6.233, 7.219, 5.869], [6.572, 4.59, 5.809], [0.334, 4.105, 5.82], [5.834, 9.571, 11.966], [0.293, -0.042, 16.464], [1.45, 7.924, 21.989], [-0.313, 2.991, 23.804], [3.199, 6.811, 22.275], [4.945, 5.404, 21.79], [4.411, 5.738, 15.682], [5.908, 7.704, 17.392], [6.703, 0.184, 23.74], [5.237, 4.224, 19.842], [3.195, 2.995, 23.802], [-0.306, 0.182, 23.746], [3.193, 1.56, 22.277], [6.755, 1.345, 20.158], [-0.301, 6.808, 22.282], [8.851, 2.734, 18.987], [6.691, 2.994, 23.8], [6.716, 6.78, 20.182], [9.425, 8.005, 15.92], [5.418, 0.682, 17.264], [6.171, 3.767, 16.418], [8.442, 4.143, 23.377], [9.953, 2.742, 14.353], [4.996, 7.641, 19.226], [1.438, 0.147, 21.792], [7.963, 10.137, 19.852], [4.009, 9.238, 18.358], [7.786, 8.096, 14.667], [1.441, 4.143, 23.377], [1.496, 5.761, 19.56], [4.943, 2.675, 21.982], [9.12, 9.614, 17.062], [3.192, 5.434, 23.743], [-0.311, 1.557, 22.275], [3.205, 8.243, 23.804], [8.421, 5.862, 19.628], [1.331, 6.172, 17.675], [4.944, 4.144, 23.371], [6.699, 8.243, 23.802], [4.95, 7.927, 21.98], [5.305, 9.357, 16.465], [-0.16, 4.115, 19.388], [8.442, 5.403, 21.796], [1.567, 2.52, 19.622], [-0.274, 6.663, 20.168], [8.452, 9.396, 23.373], [8.453, 7.925, 21.988], [4.87, 2.67, 18.828], [8.345, 0.779, 18.186], [2.288, 2.125, 14.973], [-0.296, 8.24, 23.809], [7.541, 6.178, 14.993], [6.209, 5.693, 16.506], [4.904, 0.652, 19.255], [6.694, 1.559, 22.271], [4.952, 9.393, 23.372], [6.18, 9.376, 19.642], [3.181, 6.918, 20.074], [4.946, 0.151, 21.79], [6.69, 5.436, 23.749], [6.699, 6.81, 22.276], [3.196, 0.184, 23.745], [1.44, 2.671, 21.992], [8.448, 0.15, 21.785], [1.435, 5.399, 21.794], [1.726, 2.4, 17.726], [3.472, 9.303, 15.573], [3.114, 1.312, 20.133], [7.346, 4.024, 19.653], [-0.307, 5.432, 23.754], [1.45, 9.393, 23.377], [9.321, 2.955, 17.054], [8.441, 2.678, 21.983], [0.508, 1.989, 16.12], [9.552, 4.276, 9.89], [7.238, 1.844, 15.966], [1.726, 8.4, 16.885], [5.076, 0.776, 13.988], [9.034, 8.807, 18.843], [3.836, 7.274, 14.096], [-0.332, 1.603, 20.087], [3.033, 0.387, 14.369], [8.064, 5.833, 17.747], [7.46, 9.807, 15.934], [9.849, 5.539, 16.284], [2.757, 4.142, 19.738], [1.387, 7.315, 14.358], [3.73, 3.581, 16.717], [5.033, 5.567, 18.474], [5.833, 8.395, 14.673]]}, "run_times": ["melt and quench of 2 cells with the learned potential PET-MAD, 64 runs (161 atoms): 3,834 to 8,552 s each on 4 vCPUs (AMD EPYC).", "r²SCAN relaxation, 128 runs (161 atoms): 103 to 1,333 s each on 16 vCPUs (AMD EPYC, Intel Xeon).", "HSE06 single point, 4 runs (161 atoms): 414 to 574 s each on 16 vCPUs (AMD EPYC)."]}